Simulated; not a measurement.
{"formula": "CsInCl3", "space_group": "I4/m", "property": "relaxed structure and ground state", "method": {"name": "SCAN", "program": "VASP 6.6.1", "in_general": "The crystal is relaxed with density functional theory in VASP, a plane-wave PAW code, using SCAN, a meta-GGA functional, with spin. DFT starts from a learned potential's guess (PET-MAD or PET-OMat) where that lies near the starting structure, and from the starting structure too where the guess goes far. A few collinear magnetic orders are tried wherever a moment survives, and the relaxation keeps the starting symmetry unless such an order lowers it. All this is at 0 K, for perfectly ordered crystals, without zero-point energy, spin–orbit coupling, a Hubbard U or long-range dispersion forces. VASP gives the energies, forces and stresses, and our own optimiser moves the atoms and the cell, with the stress corrected for the finite cutoff."}, "structure": {"cell": {"a": 17.017, "c": 11.062}, "sites": [["Cs", "4d", 0, 0.5, 0.25], ["Cs", "16i", 0.1102, 0.2109, 0.2209], ["In", "2a", 0, 0, 0], ["In", "2b", 0, 0, 0.5], ["In", "8h", 0.0912, 0.6929, 0], ["In", "8h", 0.2411, 0.4185, 0], ["Cl", "4e", 0, 0, 0.272], ["Cl", "8h", 0.0471, 0.8346, 0], ["Cl", "8h", 0.0501, 0.3516, 0], ["Cl", "8h", 0.136, 0.5524, 0], ["Cl", "8h", 0.2326, 0.7387, 0], ["Cl", "8h", 0.362, 0.5569, 0], ["Cl", "16i", 0.0923, 0.6968, 0.2311]], "relaxed_in": "SCAN", "starting_structure": "a calculated one from the Open Quantum Materials Database", "before_relaxation": {"space_group": "I4/m", "cell": {"a": 17.144, "c": 11.125}, "sites": [["Cs", "4d", 0, 0.5, 0.25], ["Cs", "16i", 0.1081, 0.2121, 0.2206], ["In", "2a", 0, 0, 0], ["In", "2b", 0, 0, 0.5], ["In", "8h", 0.0928, 0.6943, 0], ["In", "8h", 0.244, 0.4163, 0], ["Cl", "4e", 0, 0, 0.2711], ["Cl", "8h", 0.0482, 0.8363, 0], ["Cl", "8h", 0.0486, 0.351, 0], ["Cl", "8h", 0.1374, 0.5544, 0], ["Cl", "8h", 0.2351, 0.7421, 0], ["Cl", "8h", 0.3642, 0.5626, 0], ["Cl", "16i", 0.0942, 0.6995, 0.2325]]}}, "values": {"volume_Å3_per_atom": 32.03, "density_g_per_cm3": 3.67, "formation_energy_eV_per_atom": -1.738, "band_gap_eV": 2.34, "least_direct_gap_eV": 2.45, "magnetic_order": "none"}, "notes_on_the_results": {"notes": ["Relaxed CsInCl₃: space group I4/m, 50 atoms in the primitive cell, 32.03 Å³ per atom, 3.67 g/cm³", "Neighbours: Cs1 has 12 Cl (4 at 3.71, 4 at 3.72 and 4 at 3.84 Å) [CsCl₁₂ cuboctahedron]. Cs2 has 11 Cl at 3.45 to 4.16 Å. In1 has 6 Cl (4 at 2.93 and 2 at 3.01 Å) [InCl₆ octahedron]. In2 and In3 have 6 Cl at 2.51 to 2.56 Å [InCl₆ octahedron]. In4 has 6 Cl at 2.90 to 3.44 Å [1 more Cl at 3.57 Å]. Cl1, Cl2, Cl4 and Cl7 have 2 In (1 at 2.51 to 2.56 and 1 at 2.90 to 3.07 Å) (160 to 180° apart) and 4 Cs at 3.70 to 4.16 Å. Cl3 and Cl5 have 2 In (1 at 2.52 to 2.53 and 1 at 3.18 to 3.44 Å) and 4 Cs at 3.57 to 3.90 Å. Cl6 has 2 In at 2.54 and 3.13 Å (109° apart) and 2 Cs at 3.45 Å.", "Formation energy: −1.738 eV per atom, from bcc Cs (space group Im-3m), tetragonal In (space group I4/mmm) and Cl₂ molecules.", "Magnetism: no moments survive from a start with parallel spins.", "Band gap (SCAN): 2.34 eV, indirect, from the zone-boundary point k = (0.5, 0.5, 0) to the zone-boundary point k = (0.5, 0, 0.5). The least direct gap is 2.45 eV, at the zone-boundary point k = (0.5, 0, 0.5). Here k is in the reciprocal axes of the conventional cell."]}, "run_times": {"this_calculation": ["The learned potential PET-MAD, first guess at the structure, which DFT may not use (50 atoms): 18 s on 4 vCPUs (AMD EPYC).", "VASP, SCAN single point (50 atoms, 4 k-points, spin-polarised, light settings): 22 min on 16 vCPUs (AMD EPYC).", "The learned potential PET-OMat, finite-difference Hessian to precondition DFT's relaxation, 2 runs (50 atoms): 14 s each on 4 vCPUs.", "VASP, SCAN relaxation (50 atoms, 4 k-points, 10 steps): 2.8 h on 16 vCPUs (AMD EPYC).", "VASP, SCAN relaxation (50 atoms, 3×3×3 k-mesh, 8 steps): 2.5 h on 32 vCPUs (AMD EPYC).", "VASP, SCAN single point with band energies (50 atoms, 2×2×2 k-mesh, bands at 73 k-points): 2.5 h on 16 vCPUs (AMD EPYC).", "Together these used 170 vCPU-hours."]}}